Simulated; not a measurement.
{"formula": "Y2NiPdO6", "space_group": "P2_1/c", "property": "band gap and magnetic moments under pressure", "method": {"name": "r²SCAN+U (U = 2.4 eV on Ni), from cells of slightly less and more volume with the shape and atoms relaxed, at 0 K", "program": "dft", "known_error": "In our tests of r²SCAN on nine mostly stiff crystals without moments, the gap's dE/d ln V was on average 1.0 eV from the measured one and its dE/dP 7 meV per GPa, though a soft crystal's error per GPa can be many times that, and those tests say nothing of a magnet's slopes."}, "notes": ["The remaining notes are on the crystal's structure and ground state.", "In our tests on oxides of divalent Mn or Ni, the gap in r²SCAN with a U was mostly too narrow, by up to 1.8 eV.", "r²SCAN+U can choose the wrong magnetic order, or give one to a crystal that really has none."], "caution": "Some of these results are doubtful; see the notes after them.", "values": {"gap_slope_with_pressure_meV_per_GPa": 4.7, "gap_slope_with_log_volume_eV": -0.88, "least_direct_gap_slope_with_log_volume_eV": -1.62, "log_moment_slope_with_log_volume": 0.12, "hydrostatic_bulk_modulus_GPa": 186}, "structure": {"cell": {"a": 5.266, "b": 5.668, "c": 9.22, "beta": 124.71}, "sites": [["Y", "4e", 0.2261, 0.0774, 0.7492], ["Ni", "2a", 0, 0, 0], ["Pd", "2d", 0.5, 0, 0.5], ["O", "4e", 0.1304, 0.1909, 0.442], ["O", "4e", 0.2568, 0.6972, 0.4399], ["O", "4e", 0.371, 0.044, 0.2512]], "relaxed_in": "r²SCAN+U (U = 2.4 eV on Ni)", "starting_structure": "a calculated one from the Alexandria database"}, "ground_state": {"method": "r²SCAN+U", "program": "dft", "energy_above_hull_meV_per_atom": 4, "band_gap_eV": 1.81, "magnetic_order": "antiferromagnetic"}, "notes_on_the_results": {"notes": ["With 2% less and more volume (steps of 0.02 in ln V), and the shape and atoms relaxed, in the same magnetic order, the pressure changes by +3.88 and −3.55 GPa, which is a bulk modulus of 186 GPa. Each 1% of volume changes a by 0.41%, b by 0.21% and c by 0.39%, and the angles too.", "The r²SCAN+U gap changes by +16 meV when squeezed and by −20 meV when stretched, so dE/d ln V is −0.88 eV and dE/dP is 4.7 meV per GPa.", "The least direct gap changes by +31 meV when squeezed and by −34 meV when stretched, so its dE/d ln V is −1.62 eV and its dE/dP is 8.7 meV per GPa.", "The integral of the spin density's size, which is 0.20 μB per atom, changes by −0.25% when squeezed and by +0.24% when stretched, so d ln m/d ln V is 0.12.", "A slope of under 1 eV in the volume is within the method's error, so even its sign is unsure."]}, "run_times": {"this_property": ["r²SCAN+U relaxation in a fixed cell, 9 runs (40 atoms, 96 k-points, spin-polarised): from 47 s (1 step) to 2.1 min (4 steps) on 16 vCPUs (AMD EPYC), summing to 14 min.", "r²SCAN+U single point with band energies, 3 runs (40 atoms, 96 k-points, bands at 34 k-points, spin-polarised): 62 to 65 s each on 16 vCPUs (AMD EPYC), summing to 3.2 min.", "Together these used 4.7 vCPU-hours."]}}